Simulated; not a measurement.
{"formula": "MoRhIr6", "space_group": "P-6m2", "property": "electric field gradients and quadrupole couplings", "method": {"name": "r²SCAN", "program": "dft", "known_error": "These runs use's own PAW data, which differ from the ground state's."}, "notes": ["The gradients are for atoms at rest. Vzz is the tensor's principal value of largest size. A coupling is the size of eQVzz/h, for the isotope's tabulated quadrupole moment Q (Stone, IAEA, INDC(NDS)-0833, 2021). A site's number counts its element's sites in the structure's order.", "Spin–orbit coupling is left out, which can move the gradients at and beside Ir. In our tests it moved some heavy elements' by next to nothing, and Bi's in Bi₂Se₃ by over half."], "caution": "Some of these results are doubtful; see the notes after them.", "values": {"sites": {"Mo": {"Vzz_1e21_V_per_m2": -1.48, "asymmetry": 0.0, "isotope": "95Mo", "quadrupole_coupling_size_MHz": 0.785, "highest_NQR_line_MHz": 0.236}, "Rh": {"Vzz_1e21_V_per_m2": null}, "Ir1": {"Vzz_1e21_V_per_m2": -3.15, "asymmetry": 0.34, "Vzz_axis": "at right angles to c (towards a neighbouring Mo)", "isotope": "191Ir", "quadrupole_coupling_size_MHz": 62.2, "highest_NQR_line_MHz": 31.7}, "Ir2": {"Vzz_1e21_V_per_m2": -4.87, "asymmetry": 0.04, "Vzz_axis": "along c", "isotope": "191Ir", "quadrupole_coupling_size_MHz": 96.0, "highest_NQR_line_MHz": 48.0}}}, "structure": {"cell": {"a": 5.489, "c": 4.375}, "sites": [["Mo", "1a", 0, 0, 0], ["Rh", "1d", "1/3", "2/3", 0.5], ["Ir", "3j", 0.4989, 0.5011, 0], ["Ir", "3k", 0.8315, 0.1685, 0.5]], "relaxed_in": "r²SCAN", "starting_structure": "a calculated one from the Alexandria database"}, "ground_state": {"method": "r²SCAN", "program": "dft", "energy_above_hull_meV_per_atom": 53, "magnetic_order": "none"}, "notes_on_the_results": {"notes": ["In 10²¹ V/m², Vzz comes out as +0.37 (asymmetry 0.00) at Rh. That isn't given as a value, since it changes much with the k-points.", "By Löwdin's projections in the DFT code, Ir1's d orbitals hold 7.86 electrons, and dxy + dx²−y² − (dxz + dyz)/2 − dz² is −0.03, with z along the axis of Vzz; Ir2's d orbitals hold 7.85 electrons, and dxy + dx²−y² − (dxz + dyz)/2 − dz² is +0.04, with z along the axis of Vzz. These counts move charge from anions to cations, so they compare only between sites with like neighbours, and to about 0.03 electron. A positive imbalance makes Vzz more positive, but uneven p orbitals, which aren't counted, often outweigh it.", "The gradient at Ir1 and Ir2 is less sure than the known error says.", "At Mo, a coarser mesh of k-points may change the gradient by up to a quarter, or by 0.04 × 10²¹ V/m² where it is small."]}, "run_times": {"this_property": ["r²SCAN single point with electric field gradients (8 atoms, 4,275 k-points): 2.7 min on 4 vCPUs (Intel Xeon).", "r²SCAN single point with electric field gradients on a coarser k-mesh as a check (8 atoms, 2,160 k-points): 36 s on 4 vCPUs (Intel Xeon).", "r²SCAN single point (8 atoms, 891 k-points): 58 s on 4 vCPUs (Intel Xeon).", "Together these used 17 vCPU-minutes."]}}